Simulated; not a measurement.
{"formula": "TbAl3", "space_group": "R-3m", "property": "electric field gradients and quadrupole couplings", "method": {"name": "r²SCAN", "program": "our DFT code", "known_error": "In our tests on 74 crystals, 83 quadrupole couplings of various elements lay typically 10% from the measured ones, and within 25% four times in five, though small ones can be far off."}, "notes": ["The gradients are for atoms at rest. Vzz is the tensor's principal value of largest size. A coupling is the size of eQVzz/h, for the isotope's tabulated quadrupole moment Q (Stone, IAEA, INDC(NDS)-0833, 2021). A site's number counts its element's sites in the structure's order.", "In our tests on five metals of lanthanides with 4f in the core, each relaxed in both codes, our DFT code's and VASP's gradients at atoms other than the lanthanide and Pt differed by up to a quarter, and small ones and their asymmetries by more.", "Any hyperfine field from the 4f moments of Tb is left out.", "The remaining notes are on the crystal's structure and ground state.", "Tb is calculated as trivalent, with its 4f electrons held in the core, so their moment and levels are left out. Its PAW file is pslibrary's, regenerated with an added f projector that was set by agreement with VASP."], "caution": "Some of these results are doubtful; see the notes after them.", "structure": {"cell": {"a": 6.101, "c": 35.823}, "sites": [["Tb", "3a", 0, 0, 0], ["Tb", "6c", 0, 0, 0.1307], ["Tb", "6c", 0, 0, 0.4001], ["Al", "9e", 0.5, 0, 0], ["Al", "18h", 0.1481, 0.8519, 0.7328], ["Al", "18h", 0.1632, 0.8368, 0.1997]], "relaxed_in": "r²SCAN", "starting_structure": "a calculated one from the Materials Project"}, "values": {"sites": {"Tb1": {"Vzz_1e21_V_per_m2": null}, "Tb2": {"Vzz_1e21_V_per_m2": null}, "Tb3": {"Vzz_1e21_V_per_m2": null}, "Al1": {"Vzz_1e21_V_per_m2": 1.96, "asymmetry": 0.31, "Vzz_axis": "at 46° to its shortest bond (to Al)", "isotope": "27Al", "quadrupole_coupling_size_MHz": 6.93, "highest_NQR_line_MHz": 2.04}, "Al2": {"Vzz_1e21_V_per_m2": -0.83, "asymmetry": 0.93, "Vzz_axis": "at right angles to c", "isotope": "27Al", "quadrupole_coupling_size_MHz": 2.95, "highest_NQR_line_MHz": 0.79}, "Al3": {"Vzz_1e21_V_per_m2": 2.04, "asymmetry": 0.15, "Vzz_axis": "at 44° to its shortest bond (to Al)", "isotope": "27Al", "quadrupole_coupling_size_MHz": 7.22, "highest_NQR_line_MHz": 2.16}}}, "ground_state": {"method": "r²SCAN", "program": "our DFT code", "energy_above_hull_meV_per_atom": 15, "magnetic_order_without_4f_moments": "none"}, "notes_on_the_results": {"notes": ["In 10²¹ V/m², Vzz comes out as +7.04 (asymmetry 0.00) at Tb1, +2.28 (asymmetry 0.00) at Tb2 and −1.74 (asymmetry 0.00) at Tb3. That isn't given as a value, since the 4f electrons are frozen as a round shell, which leaves out their own gradient.", "By Löwdin's projections, Al1's p orbital along the axis of Vzz holds 0.61 electrons, and the two across it 0.74 each on average; Al2's p orbital along the axis of Vzz holds 0.74 electrons, and the two across it 0.70 each on average; Al3's p orbital along the axis of Vzz holds 0.61 electrons, and the two across it 0.73 each on average. These counts move charge from anions to cations, so they compare only between sites with like neighbours, and to about 0.03 electron. In our tests an imbalance of under 0.2 electron followed the gradient poorly.", "Where the asymmetry is near 1, Vzz's sign and axis say little.", "The remaining notes are on the crystal's structure and ground state.", "The crystal lies 15 meV per atom above another structure of this formula, one from the Materials Project in space group P6_3/mmc."]}, "run_times": {"this_property": ["Our DFT code, r²SCAN single point with electric field gradients, 2 runs (20 atoms): 6 s (256 k-points) and 10 s (578 k-points) on 16 vCPUs (AMD EPYC).", "Our DFT code, r²SCAN single point (20 atoms, 256 k-points): 11 s on 16 vCPUs (AMD EPYC).", "Together these used 7.2 vCPU-minutes."]}}